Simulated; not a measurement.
{"formula": "Cu2CdGeTeS3", "space_group": "Cm", "property": "point defect", "of": {"defect": "Mg on Cu's site"}, "method": {"name": "HSE06 supercell at one k-point, with the atoms held where r²SCAN left them after a search in PBEsol, and corrected for its size", "program": "VASP 6.6.1, with our DFT code for the band gap and the permittivities, and pydefect 0.10.1 for the correction"}, "notes": ["Only the nearest neighbours are listed, so longer bonds may be left out.", "A shallow level's depth isn't the hybrid's own, since the model takes its mass and permittivity from the study in r²SCAN.", "The remaining notes are on the crystal's structure and ground state.", "r²SCAN puts Cu's and Ag's filled d levels too high, so such a compound's gap is typically 0.6 to 1.1 eV too narrow, and can close."], "caution": "Some of these results are doubtful; see the notes after them.", "structure": {"cell": {"a": 8.033, "b": 7.992, "c": 6.672, "beta": 125.58}, "sites": [["Cu", "4b", 0, 0.2234, 0], ["Cd", "2a", 0.4881, 0, 0.4547], ["Ge", "2a", 0.9656, 0, 0.4669], ["Te", "2a", 0.3575, 0, 0.7596], ["S", "2a", 0.8784, 0, 0.7346], ["S", "4b", 0.3474, 0.2754, 0.2073]], "relaxed_in": "r²SCAN", "starting_structure": "a calculated one from the Open Quantum Materials Database"}, "values": {"host_band_gap_eV": 1.2, "stable_charges": [1, 0], "transition_levels": [{"charges": "+1/0", "above_valence_band_eV": 1.19, "below_conduction_band_eV": 0.01, "kind": "shallow donor"}]}, "ground_state": {"method": "r²SCAN", "program": "our DFT code", "energy_above_hull_meV_per_atom": 41, "magnetic_order": "none"}, "notes_on_the_results": {"notes": ["Charges from +1 to −1 were calculated, in a supercell of 48 atoms whose images lie 10.4 Å apart. There, at one mean-value k-point, away from Γ, VASP relaxed ten defect structures with PBEsol, and then, with r²SCAN, the best at each charge that the defect held. A relaxation stops, often at its first step in the second functional, once it is predicted to gain under 4 meV more in the first or 8 meV in the second, and that gain is counted. One that runs out of steps may have up to 50 meV left. The size correction (after Kumagai and Oba) uses a static permittivity of 11.2 to 11.7 by axis, from our DFT code's perturbation theory with r²SCAN. That functional gives this crystal a direct gap of only 0.50 eV, so the permittivity is a rough one, from a coarse k-mesh that avoids the points of high symmetry.", "VASP then ran HSE06 on two of the defect's structures and on the perfect cell, with the atoms held. Those are the states that were stable in r²SCAN or might become so, and the hybrid hasn't tested any other charge. The valence-band top is the perfect cell's highest level, moved by r²SCAN's step from its k-point to the true top, and the gap of 1.2 eV is HSE06's by our DFT code. These values leave out spin–orbit coupling, which hardly changes the ground state's gap.", "As the Fermi level rises through the gap, the defect's charge goes from +1 to 0. (+1/0) is shallow: no deeper state of its electron was found, and a hydrogen-like model with a calculated band mass of 0.14 free-electron masses binds it by roughly 0.015 eV. No negative state was found to be stable in the gap.", "Counting from the valence-band top, the study from r²SCAN's energies, in the same gap, has (+1/0) shallow, about 0.015 eV from the conduction-band bottom by a hydrogen-like model.", "At a charge of +1, it has 3 S at 2.41 to 2.45 Å and 1 Te at 2.70 Å, where Cu had 3 S at 2.29 to 2.32 Å and 1 Te at 2.58 Å.", "In HSE06 some of the charge is in a band at a charge of 0, so that state is left out.", "At a charge of −1 the extra electrons spread widely from each of the search's usual starting structures that settled in PBEsol, whose conduction band lies too low. So four distorted starting structures were relaxed again at a k-point where that band lies 0.26 eV higher. The lowest structure that kept those electrons localised gave no such state back at the usual k-point, with its atoms held. A DX centre isn't ruled out.", "These further numbers aren't settled. A state at a charge of 0 isn't counted, since some of the charge is in a band. If it is counted, then by HSE06's own states, at +1 and 0, (+1/0) lies 0.51 eV inside the conduction band. The energy of so spread an electron depends on the cell. At its one k-point, the perfect crystal's lowest empty level lies 0.76 eV above the conduction-band bottom, and the electron gains up to 0.13 eV by exchange with itself."], "on_the_method": {"known_error": "Twenty donors' levels were 0.13 eV from measured ones on average, but the eight deeper than 0.1 eV were 0.3 off and the worst 1.2."}}, "run_times": {"this_property": ["Our DFT code, r²SCAN single point (8 atoms, 60 k-points): 6 s on 4 vCPUs (AMD EPYC).", "Our DFT code, HSE06 single point with band energies (8 atoms, 80 k-points, bands at 1 k-point): 44 s on 16 vCPUs (AMD EPYC).", "Our DFT code, r²SCAN single point with band energies (8 atoms, 5×5×5 k-mesh, bands at 4 k-points): 11 s on 4 vCPUs (AMD EPYC).", "Our DFT code, r²SCAN DFPT permittivity and Born charges with their ground state (8 atoms, 48 k-points): 69 s on 16 vCPUs (AMD EPYC).", "Our DFT code, r²SCAN DFPT Γ-point phonons with their ground state (8 atoms, 48 k-points): 9.9 min on 16 vCPUs (AMD EPYC).", "pydefect, finite-size charge corrections, 11 runs: 1 to 3 s each on 4 vCPUs, summing to 21 s.", "Its runs, timed or not, include those on the perfect crystal, and the semilocal search for the defect's structures."]}}